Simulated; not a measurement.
{"property": "XPS core-level shifts at a defect", "host": "germanium", "formula": "Ge", "space_group": "Fd-3m", "defect": "an interstitial Ge", "symbol": "Ge_i(0)", "charge": 0, "series": ["Core-level shifts of the host's atoms around native defects in germanium"], "method": "Every value is calculated by DFT, and not measured, in the plane-wave PAW program VASP 6.6.1. The cell has 216 sites, on the measured lattice (at 298 K, doi:10.1107/S0021889875010965), with one mean-value k-point, a cutoff of 410 eV, a finer grid for the density than usual and the PAW files Ge_GW. The Ge that gets a hole has Ge_d_GW instead, whose d shell is in the valence, both with the hole and without, but not in the relaxation or the table of atoms. The start is the lowest state of this charge in an earlier search of many sites, shapes and spins, in r²SCAN and HSE06. Its relaxation is in the meta-GGA r²SCAN, as a closed shell. That state's bonds, charges and core levels are used to choose at most three atoms, within 5.5 Å of the defect. On that structure, r²SCAN, the screened hybrid HSE06 and the GGA PBEsol give each one's binding energy as the difference of two total energies (ΔSCF), without and with a whole core hole. Its electron leaves the cell, the valence electrons relax, and the atoms and the other core electrons are held. The hole has no spin, and there is no spin–orbit coupling. Such an energy holds a constant of the PAW file, so only its shift is given, from a reference in the same supercell. Our own code aligns each cell with the perfect one by its far atoms' core levels, and takes out the potential of a charged defect's images, as Kumagai and Oba's point charges (Phys. Rev. B 89, 195205) in the crystal's calculated static permittivity. Bader charges are from critic2, with the smooth valence density summed in the whole density's basins, so they can differ from all-electron ones. The warm-ups start from neutral atoms' density, which in a charged cell draws a harmless warning from VASP's mixer (BRMIX).", "definitions": "A positive shift is to a higher binding energy. It's that between two peaks of one sample, with one Fermi level, in the limit of few defects. A defect that moves the Fermi level also moves all the peaks together, which isn't counted. A charged defect's own potential is counted, with no screening by free carriers or by a nearby defect of the other sign. The initial-state part is from the Kohn–Sham core level in the ground state, and the screening part is the rest, which is negative where the electrons screen the hole better than at the reference. The final state is the one that an SCF with a closed shell reached, and there are no satellites, widths or intensities. Few atoms lie beside a dilute defect, so a shift doesn't show that its peak could be seen. A small v is a vacancy.", "lab_check": "This method missed its lab check, whose mark was a mean miss of 25%. On 36 shifts of a host's atom with one or two known bonds changed, r²SCAN's mean miss was 0.63 eV, or 56% of the measured shifts' mean size (59% in HSE06 and 52% in PBEsol). Of the 34 that were measured at 0.3 eV or more, it gave 33 the right sign and 1 almost no shift, but it gave the smaller shift of Si–H in silicon the wrong sign. All are lines of O, C, Si, Ge or As, so no metal's line was checked, and none was measured at a lone defect in a bulk crystal. They are of the same bond at a surface, at an interface or in a film, where its strain, screening and charge differ. Our shift was too large in 13 of the 14 where our defect was charged (mostly O–H), and too small in 15 of the 22 where it was neutral. On 6 shifts between two forms of a guest, mostly in heavily doped or implanted samples, r²SCAN's mean miss was 2.55 eV (89%), with every sign right. Most of that miss is from two shifts in SiO₂ between forms of opposite charge, which it made about 2.5 times too large.", "known_error": "In our tests in r²SCAN, a cell about twice as large moved 35 shifts at 16 charged defects by a mean 0.02 eV (1.5% of their mean size) and at most 0.08, and 12 shifts at 6 neutral ones by a mean 0.04 eV (6%) and at most 0.15, at a deep defect in silicon. A cutoff of 600 eV with harder PAW files for the light elements moved 20 shifts by a mean 0.01 eV (0.7%). Like atoms' core levels in the perfect cells differ by up to 0.04 eV, and mostly by under 0.01, so a shift of under 0.1 eV means little. Searching 47 defects again, with three times the random moves, found a state that was over 0.1 eV lower at 5 of their 154 stable charges (3%), all in oxides.", "notes": ["With one k-point, atoms that should be alike beside a deep defect in silicon can differ in their places and shifts, and the most shifted of them is the one given. This host's narrow gap probably gives it the same error."], "lines": [{"line": "Ge 2p", "atom": "Ge1", "which": "part of the defect itself, on no site of Ge's own or sharing one", "neighbours_in_r²SCAN": "7 Ge at 2.43 to 3.02 Å", "Bader_charge_in_r²SCAN_e": 0.0, "against": "the line of Ge in the perfect crystal", "shift_eV": {"r²SCAN": -0.29, "HSE06": -0.27, "PBEsol": -0.25}, "agreement_between_methods": "The three methods agree on the sign. They span 0.04 eV, or 15% of their mean size.", "parts_in_r²SCAN_eV": {"initial_state": -0.19, "screening": -0.1}, "alignment_and_images_included_in_r²SCAN_eV": 0.04, "reference_sites_in_r²SCAN": [{"neighbours": "4 Ge at 2.45 Å", "Bader_charge_e": 0.0}]}, {"line": "Ge 2p", "atom": "Ge5", "which": "of the Ge at and around the defect, the one with the largest positive initial-state shift, which is bonded to the defect's own Ge", "neighbours_in_r²SCAN": "5 Ge at 2.44 to 2.62 Å", "Bader_charge_in_r²SCAN_e": -0.07, "against": "the line of Ge in the perfect crystal", "shift_eV": {"r²SCAN": 0.1, "HSE06": 0.1, "PBEsol": 0.09}, "agreement_between_methods": "The three methods agree that it's within 0.1 eV of zero. They span 0.01 eV.", "parts_in_r²SCAN_eV": {"initial_state": 0.2, "screening": -0.1}, "alignment_and_images_included_in_r²SCAN_eV": 0.04, "reference_sites_in_r²SCAN": [{"neighbours": "4 Ge at 2.45 Å", "Bader_charge_e": 0.0}]}], "structure_in_r²SCAN": {"shape": "One Ge lies between the sites, with 7 Ge at 2.43 to 3.02 Å. One Ge lies between the sites, with 7 Ge at 2.43 to 3.02 Å. A 4-fold site of Ge is empty, 1.51 Å from the Ge and 1.51 Å from the Ge. Those two atoms are 2.57 Å apart.", "largest_force_eV_per_Å": 0.03, "triplet_above_the_closed_shell_at_this_structure_and_k_point_eV": 0.69, "nearest_and_most_shifted_atoms": {"columns": "atom, x, y and z (Å from the defect's middle), Bader charge (e), and initial-state shift (eV; Ge 2p) from its own site in the perfect crystal, or for one of the defect's own atoms from its reference. The initial-state shifts of Ge are rough here, with the d shell frozen, which has moved them by up to 0.6 eV, or more than their size", "rows": ["Ge1 -0.910 0.908 0.265 +0.00 -0.28", "Ge2 0.908 -0.911 0.266 +0.00 -0.27", "Ge3 -1.487 1.472 -2.027 -0.06 -0.29", "Ge4 1.471 -1.486 -2.027 -0.06 -0.29", "Ge5 -1.534 -1.533 0.985 -0.07 +0.18", "Ge6 1.533 1.534 1.015 -0.05 +0.18", "Ge7 2.920 -2.911 -0.618 -0.01 -0.14", "Ge8 -2.912 2.921 -0.618 -0.01 -0.14", "Ge9 0.042 -2.885 2.334 +0.04 +0.12", "Ge10 -2.886 0.043 2.334 +0.04 +0.12", "Ge11 2.907 -0.020 2.347 +0.04 +0.07", "Ge12 -0.021 2.908 2.347 +0.04 +0.07", "Ge13 1.460 -4.257 0.859 +0.01 +0.03", "Ge14 -4.257 1.462 0.859 +0.01 +0.03", "Ge15 4.257 -1.452 0.860 +0.01 +0.04", "Ge16 -1.453 4.259 0.860 +0.01 +0.04", "Ge17 4.330 -4.327 -1.976 -0.01 -0.15", "Ge18 -4.328 4.332 -1.975 -0.01 -0.15"]}, "primitive_cell_Å": ["0.0000 2.8289 -2.8289", "-2.8285 -2.8288 0.0000", "0.0000 2.8289 2.8289"], "supercell_matrix": [[3, 6, 3], [3, 0, 3], [3, 0, -3]], "nearest_image_Å": 17}, "run_times": ["r²SCAN relaxation in VASP, with core levels and a triplet's single point (217 atoms): 1,559 s on 16 vCPUs (AMD EPYC).", "r²SCAN relaxation of the perfect cell in VASP, with core levels (216 atoms): 403 s on 16 vCPUs (AMD EPYC).", "r²SCAN single point in VASP, and its Bader charges in critic2, 2 runs (216 to 217 atoms): 756 to 897 s each on 16 vCPUs (AMD EPYC, Intel Xeon).", "r²SCAN single points without a core hole and with each, in VASP, from a semilocal warm-up, 3 runs (216 to 217 atoms): 696 to 1,184 s each on 16 vCPUs (AMD EPYC).", "HSE06 single point without a core hole, in VASP, from a semilocal warm-up, 4 runs (216 to 217 atoms): 1,335 to 2,506 s each on 16 vCPUs (AMD EPYC, Intel Xeon).", "HSE06 single point with a core hole, in VASP, from a semilocal warm-up, 3 runs (216 to 217 atoms): 1,995 to 2,949 s each on 16 vCPUs (AMD EPYC).", "PBEsol single points without a core hole and with each, in VASP, from a semilocal warm-up, 3 runs (216 to 217 atoms): 294 to 433 s each on 16 vCPUs (AMD EPYC, Intel Xeon).", "PBEsol single point without a core hole, in VASP, from a semilocal warm-up (216 atoms): 180 s on 16 vCPUs (AMD EPYC)."]}